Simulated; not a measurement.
{"material": "amorphous SiO₂/largely crystalline HfO₂ with an oxide layer of 75% V and 25% Zr", "family": "dipole layers between amorphous silica and largely crystalline hafnia", "design": {"dopant": "Zr", "codopant": "V", "share": 75}, "added_cations_1e14_per_cm2": {"V": 5.44, "Zr": 1.81}, "method": "Learned potentials made this structure. NEP89 quenched the two films, and PET-MAD relaxed them, and then, with every mass set to 25 u, melted the middle of the stack at 5000 K, held it at 3200 K for 4.5 ps, cooled it to 1400 K in 9 ps and then to 100 K, and relaxed it. r²SCAN at 500 eV (PAW, Γ point, dipole correction) then relaxed it for up to 12 steps, towards 0.12 eV/Å. Atoms tagged 0 stayed where the potentials put them, and those tagged 2 moved as one body. The undoped stacks' and crystalline oxides' values were calculated beforehand in the DFT code, with the same PAW files. A threshold shift is the vacuum step of a blank, which is the same stack with a layer of HfO₂, less this stack's.", "check_against_measurements": "This method missed its check: for six elements, differences between mean shifts were 0.32 V off, where 0.25 was allowed and predicting no change gives 0.44. That supports a large change's direction, and not its size. The other quantities are unchecked. No measured shift was compared for V. No measured shift was compared for Zr.", "limits": "There is no silicon channel, gate metal or fixed charge, and the layer was put at the interface by hand. The potentials have no explicit long-range electrostatics. PET-MAD's energies favour large dipoles more than r²SCAN's do, so it probably exaggerates differences between layers. The slab's free faces can set its gap. The melt's height is fixed by an assumed volume for each oxide, which the added thickness mostly repeats.", "note": "This is one small glass. Its step scatters from glass to glass by 0.6 to 1.2 V, depending on the layer, so only the mean of many is a prediction. A state's shares are as the DFT code divides it among the atoms, and another division would give other shares.", "zero_of_the_shifts": "The blank only adds HfO₂ to HfO₂, which should shift nothing, yet its vacuum step lies 0.26 ± 0.05 V from that of the stack with no layer, for an unknown cause. So the zero of these shifts is unsure by about that much, and those from the blank were mostly more negative than the measured ones. This layer's mean shift is negative from the blank and positive from the stack with no layer, so the calculation doesn't show which way it moves a threshold.", "threshold_shift_of_all_cells_V": {"mean": -0.141, "standard_error": 0.065, "cells": 125, "mean_from_the_stack_with_no_layer": 0.126}, "r2SCAN": {"vacuum_step_hafnia_less_silica_eV": -2.688, "slab_gap_eV": 0.234, "highest_filled_state_shares": {"O": 0.95, "Si": 0.04, "Hf": 0.0, "Zr": 0.0, "V": 0.01}, "lowest_empty_state_shares": {"O": 0.24, "Si": 0.0, "Hf": 0.02, "Zr": 0.0, "V": 0.73}, "threshold_shift_V": 1.543, "largest_force_left_eV_per_angstrom": 0.213, "dopants": {"V": {"effective_coordination_number": 3.84, "oxygen_bond_angstrom": 1.725, "share_of_its_oxygens_on_Si": 0.35, "share_of_its_oxygens_on_Hf": 0.43}, "Zr": {"effective_coordination_number": 5.92, "oxygen_bond_angstrom": 2.112, "share_of_its_oxygens_on_Si": 0.08, "share_of_its_oxygens_on_Hf": 0.85}}, "Si_O_Si_bridges": 42, "oxygens_on_one_Si": 12, "O_O_bonds": 0}, "structure_from_the_learned_potentials": {"cell_angstrom": [10.5, 10.5, 30.0], "elements": "O O O O O O O O O Si O O Si Si O Si Si Si O O O O O O O Si O O O O O Si O O O O O O O O O O Si Si Si O Si O O O Si O O O Si Si O O Si Si Si O Si O Si Si O O Si O Si Si O Hf O O Hf Hf Hf O O Hf Hf O O O O Hf O O O O Hf Hf Hf Hf Hf O O O O Hf Hf O O O Hf O Hf O O O Hf Hf O O Hf O O Hf O Hf O O O Hf Hf O O O O O O Hf O O O O O O O O O O O O Zr O O V O O O Zr O V O O V V O O O V O V O O O O O", "tags": "011011101101010001010010001001110010000111001101111111010001000001001111211122121221111211221111112221122222122211212222221212211111221222121111111111111111111111111111111", "positions_angstrom": [[2.528, 2.356, 7.93], [0.607, 6.114, 11.992], [10.012, 4.167, 16.052], [9.384, 2.866, 5.657], [2.438, 4.283, 11.522], [1.3, 4.519, 14.044], [8.634, 1.806, 12.215], [5.701, 1.542, 8.316], [4.332, 2.416, 10.598], [5.2, 8.237, 9.344], [9.777, 0.232, 5.927], [3.178, 6.033, 13.249], [1.121, 2.605, 8.704], [9.824, 1.274, 13.137], [4.651, 5.591, 5.388], [5.046, 5.304, 8.542], [5.757, 1.38, 6.703], [9.647, 9.305, 9.931], [10.267, 6.33, 7.743], [5.654, 1.567, 18.494], [6.161, 8.542, 8.045], [0.676, 4.146, 8.548], [6.484, 3.478, 16.679], [8.3, 8.687, 6.376], [2.06, 7.514, 8.528], [2.782, 2.344, 6.312], [2.643, 1.917, 12.474], [6.246, 7.569, 5.602], [6.214, 5.723, 7.51], [9.385, 7.787, 10.516], [0.704, 9.501, 10.135], [9.709, 6.351, 11.174], [2.756, 3.814, 5.624], [6.211, 10.37, 6.228], [5.924, 6.018, 13.372], [10.495, 1.789, 7.863], [9.468, 9.701, 8.382], [2.093, 6.323, 6.218], [4.251, 1.66, 6.09], [3.913, 9.132, 9.035], [1.23, 1.998, 10.205], [7.009, 2.066, 10.342], [6.706, 8.83, 6.548], [8.045, 3.649, 6.244], [1.791, 0.983, 11.398], [4.579, 3.788, 12.888], [3.29, 5.213, 6.206], [6.428, 0.312, 12.139], [8.266, 9.147, 16.346], [4.91, 6.626, 9.468], [3.538, 3.096, 11.839], [5.685, 4.071, 9.331], [10.196, 2.549, 14.008], [9.155, 0.158, 14.156], [1.117, 7.121, 7.257], [4.511, 5.205, 13.686], [1.428, 1.684, 5.663], [7.371, 4.934, 5.416], [9.78, 4.975, 8.509], [1.832, 5.273, 12.673], [6.162, 5.963, 5.905], [6.855, 2.518, 6.267], [9.676, 9.382, 6.811], [8.59, 4.231, 7.684], [10.389, 1.69, 6.231], [5.876, 9.311, 12.345], [3.717, 4.89, 7.736], [0.492, 8.458, 6.566], [0.563, 3.438, 15.009], [9.383, 5.248, 10.046], [5.634, 2.492, 9.626], [7.649, 0.945, 11.284], [3.534, 9.117, 24.612], [2.032, 0.735, 16.784], [7.106, 2.746, 20.58], [6.529, 0.336, 15.243], [1.784, 2.716, 24.182], [1.785, 7.965, 24.18], [0.125, 4.22, 19.538], [7.036, 6.676, 24.549], [4.866, 5.826, 18.656], [3.534, 5.301, 23.082], [5.285, 7.964, 24.181], [2.851, 9.39, 16.12], [0.008, 2.816, 20.931], [6.906, 0.179, 20.762], [3.541, 5.497, 20.968], [0.038, 0.051, 23.081], [6.815, 8.019, 20.231], [1.688, 5.636, 19.11], [0.032, 3.867, 24.606], [5.283, 9.431, 22.792], [3.319, 4.443, 19.22], [5.417, 1.702, 20.582], [5.194, 6.833, 20.517], [0.142, 9.712, 19.078], [5.523, 5.78, 16.717], [9.25, 2.841, 18.709], [0.035, 6.677, 24.548], [3.536, 1.427, 24.554], [1.785, 4.18, 22.79], [7.138, 9.531, 18.99], [4.94, 9.465, 15.705], [8.787, 9.435, 22.788], [1.787, 1.454, 22.6], [8.788, 6.706, 22.594], [8.784, 2.714, 24.175], [0.036, 9.118, 24.606], [8.79, 1.719, 20.443], [7.032, 3.865, 24.601], [5.281, 1.452, 22.594], [7.036, 1.425, 24.545], [8.653, 6.69, 20.327], [1.796, 7.112, 20.485], [5.284, 6.703, 22.597], [2.405, 6.799, 16.428], [5.283, 2.715, 24.175], [8.784, 4.184, 22.787], [8.79, 1.455, 22.592], [0.034, 5.3, 23.08], [1.787, 6.702, 22.597], [7.035, 0.049, 23.079], [0.205, 0.292, 20.83], [3.535, 3.868, 24.608], [5.788, 9.526, 17.626], [7.034, 5.3, 23.08], [3.535, 0.05, 23.086], [0.488, 9.948, 16.916], [1.806, 0.51, 18.77], [3.814, 2.93, 20.421], [3.577, 7.988, 20.45], [8.845, 0.168, 18.986], [1.788, 9.429, 22.788], [8.786, 7.967, 24.177], [7.02, 5.647, 20.953], [3.534, 6.676, 24.552], [0.035, 1.426, 24.552], [5.282, 4.182, 22.786], [3.597, 0.467, 20.977], [7.035, 9.116, 24.605], [4.917, 9.255, 13.649], [9.058, 5.337, 18.823], [8.247, 6.982, 14.839], [10.465, 8.105, 20.353], [4.559, 4.9, 15.26], [2.695, 7.722, 11.087], [1.976, 1.637, 20.502], [10.322, 7.337, 16.525], [8.541, 10.254, 10.656], [8.673, 7.48, 16.692], [0.509, 0.565, 12.342], [1.649, 8.216, 18.508], [5.676, 8.65, 10.874], [8.46, 3.91, 17.22], [8.573, 7.975, 18.485], [5.156, 2.328, 17.088], [8.54, 6.077, 12.306], [10.435, 5.616, 21.003], [2.388, 8.758, 9.944], [1.613, 8.12, 16.8], [1.467, 2.39, 15.884], [7.23, 8.446, 12.883], [2.795, 10.356, 10.927], [8.169, 0.28, 15.577], [8.523, 1.669, 16.396], [7.455, 6.849, 13.38], [5.326, 7.534, 15.976], [4.156, 1.076, 16.304], [1.751, 3.119, 18.996], [4.031, 3.468, 17.539], [7.554, 5.92, 16.909]]}, "structure_after_r2SCAN": {"cell_angstrom": [10.5, 10.5, 30.0], "elements": "O O O O O O O O O Si O O Si Si O Si Si Si O O O O O O O Si O O O O O Si O O O O O O O O O O Si Si Si O Si O O O Si O O O Si Si O O Si Si Si O Si O Si Si O O Si O Si Si O Hf O O Hf Hf Hf O O Hf Hf O O O O Hf O O O O Hf Hf Hf Hf Hf O O O O Hf Hf O O O Hf O Hf O O O Hf Hf O O Hf O O Hf O Hf O O O Hf Hf O O O O O O Hf O O O O O O O O O O O O Zr O O V O O O Zr O V O O V V O O O V O V O O O O O", "tags": "011011101101010001010010001001110010000111001101111111010001000001001111211122121221111211221111112221122222122211212222221212211111221222121111111111111111111111111111111", "positions_angstrom": [[2.528, 2.356, 7.93], [0.821, 6.091, 11.811], [10.487, 4.213, 15.941], [9.384, 2.866, 5.657], [2.71, 4.301, 11.319], [1.601, 4.49, 13.806], [8.794, 1.904, 12.128], [5.701, 1.542, 8.316], [4.537, 2.291, 10.624], [5.18, 8.248, 9.299], [9.777, 0.232, 5.927], [3.412, 6.087, 13.032], [1.121, 2.605, 8.704], [9.961, 1.335, 13.057], [4.651, 5.591, 5.388], [5.046, 5.304, 8.542], [5.757, 1.38, 6.703], [9.748, 9.33, 9.909], [10.267, 6.33, 7.743], [6.212, 1.634, 18.154], [6.161, 8.542, 8.045], [0.676, 4.146, 8.548], [6.915, 3.592, 16.342], [8.3, 8.687, 6.376], [2.06, 7.514, 8.528], [2.782, 2.344, 6.312], [2.762, 1.982, 12.417], [6.246, 7.569, 5.602], [6.214, 5.723, 7.51], [9.543, 7.81, 10.51], [0.796, 9.596, 10.073], [9.875, 6.363, 11.122], [2.756, 3.814, 5.624], [6.211, 10.37, 6.228], [6.148, 6.101, 13.258], [10.495, 1.789, 7.863], [9.468, 9.701, 8.382], [2.093, 6.323, 6.218], [4.251, 1.66, 6.09], [3.916, 9.158, 8.93], [1.258, 2.025, 10.213], [7.209, 2.129, 10.2], [6.706, 8.83, 6.548], [8.045, 3.649, 6.244], [1.907, 1.019, 11.358], [4.788, 3.819, 12.779], [3.29, 5.213, 6.206], [6.58, 0.412, 12.046], [8.396, 9.368, 16.454], [4.91, 6.641, 9.467], [3.732, 3.091, 11.761], [5.685, 4.088, 9.358], [10.356, 2.599, 13.934], [9.227, 0.21, 14.045], [1.117, 7.121, 7.257], [4.72, 5.265, 13.519], [1.428, 1.684, 5.663], [7.371, 4.934, 5.416], [9.78, 4.975, 8.509], [2.087, 5.295, 12.451], [6.162, 5.963, 5.905], [6.855, 2.518, 6.267], [9.676, 9.382, 6.811], [8.59, 4.231, 7.684], [10.389, 1.69, 6.231], [6.035, 9.408, 12.205], [3.717, 4.89, 7.736], [0.492, 8.458, 6.566], [0.903, 3.436, 14.812], [9.389, 5.265, 10.051], [5.761, 2.502, 9.594], [7.814, 1.036, 11.193], [4.001, 9.032, 24.318], [2.352, 0.707, 16.541], [7.545, 2.636, 20.359], [6.714, 0.667, 15.377], [2.252, 2.631, 23.888], [2.253, 7.88, 23.885], [0.603, 4.142, 19.23], [7.504, 6.591, 24.254], [5.346, 5.719, 18.392], [4.001, 5.216, 22.787], [5.752, 7.879, 23.886], [3.2, 9.35, 15.934], [0.509, 2.754, 20.638], [7.337, 0.059, 20.47], [4.005, 5.394, 20.673], [0.506, -0.034, 22.787], [7.286, 7.901, 19.87], [2.176, 5.534, 18.792], [0.5, 3.782, 24.311], [5.751, 9.346, 22.498], [3.797, 4.334, 18.923], [5.871, 1.577, 20.28], [5.646, 6.755, 20.22], [0.529, 9.607, 18.828], [5.946, 5.713, 16.466], [9.678, 2.811, 18.483], [0.503, 6.592, 24.254], [4.004, 1.342, 24.26], [2.253, 4.095, 22.496], [7.572, 9.473, 18.687], [5.263, 9.475, 15.683], [9.255, 9.35, 22.494], [2.254, 1.369, 22.306], [9.256, 6.621, 22.3], [9.252, 2.629, 23.88], [0.503, 9.034, 24.312], [9.265, 1.668, 20.174], [7.5, 3.78, 24.307], [5.749, 1.367, 22.3], [7.504, 1.34, 24.251], [9.113, 6.614, 20.067], [2.245, 7.003, 20.181], [5.752, 6.618, 22.302], [2.579, 6.778, 15.946], [5.751, 2.63, 23.881], [9.252, 4.099, 22.493], [9.258, 1.37, 22.298], [0.502, 5.215, 22.786], [2.255, 6.617, 22.302], [7.503, -0.036, 22.785], [0.64, 0.208, 20.577], [4.002, 3.783, 24.313], [5.975, 9.563, 17.626], [7.501, 5.216, 22.785], [4.002, -0.035, 22.791], [0.82, 9.877, 16.643], [2.178, 0.397, 18.511], [4.288, 2.819, 20.106], [4.018, 7.886, 20.141], [9.286, 0.138, 18.751], [2.255, 9.344, 22.494], [9.254, 7.882, 23.882], [7.489, 5.567, 20.678], [4.002, 6.59, 24.257], [0.503, 1.341, 24.257], [5.75, 4.097, 22.491], [4.053, 0.372, 20.684], [7.503, 9.032, 24.311], [5.298, 9.291, 13.636], [9.491, 5.286, 18.58], [8.306, 7.501, 14.697], [10.921, 8.022, 20.129], [4.762, 5.005, 15.099], [2.78, 7.786, 11.041], [2.43, 1.537, 20.206], [10.562, 7.369, 16.102], [8.69, 10.291, 10.673], [8.971, 7.542, 16.437], [0.662, 0.574, 12.349], [1.994, 8.082, 18.184], [5.635, 8.767, 10.793], [8.882, 3.907, 17.001], [9.121, 7.96, 18.223], [5.641, 2.267, 16.733], [8.836, 6.13, 12.401], [10.934, 5.529, 20.705], [2.444, 8.798, 9.883], [1.922, 8.114, 16.474], [1.822, 2.356, 15.61], [7.427, 8.46, 12.441], [2.908, 10.39, 10.892], [8.391, 0.402, 15.538], [8.929, 1.766, 16.271], [7.636, 7.008, 13.225], [5.729, 7.544, 15.944], [4.419, 1.031, 16.197], [2.224, 3.007, 18.683], [4.536, 3.425, 17.213], [8.044, 5.981, 16.626]]}, "run_times": ["melt and quench of 2 cells with the learned potential PET-MAD, 64 runs (171 atoms): 2,370 to 6,006 s each on 4 vCPUs (AMD EPYC, Intel Xeon).", "r²SCAN relaxation, 128 runs (171 atoms): 114 to 1,258 s each on 16 vCPUs (AMD EPYC, Intel Xeon).", "HSE06 single point, 3 runs (171 atoms): 1,173 to 1,382 s each on 16 vCPUs (Intel Xeon)."]}